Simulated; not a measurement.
{"formula": "BaYCuSe3", "space_group": "Cmcm", "property": "surface energy and band edges", "of": {"face": "(0 1 0)", "termination": "Ba, with 2 Se at 1.65 Å beneath it as cut"}, "method": {"name": "r²SCAN+rVV10 on a slab, with HSE06 for the band edges that are marked so", "program": "dft", "known_error": "In our tests on ten faces, ionisation energies were on average 0.4 eV off in HSE06 and 0.8 in r²SCAN, and up to 1.1 and 1.7 too low (MgO), and seven faces' affinities 0.3 and 0.4 eV off on average, and up to 0.9 and 1.2; the surface energy is untested."}, "notes": ["The band edges are the crystal's own, and leave out the face's states in the gap.", "The cut isn't flat, but goes round some atoms.", "The cut breaks 18.2 Ba–Se (3.23 to 3.65 Å) bonds per nm², for the two new faces together.", "The slab is bare and stoichiometric. A learned potential (PET-OMat) chose its cut and starting positions, from which r²SCAN+rVV10 relaxed it, with its middle held. A reconstruction may have been missed.", "The remaining notes are on the crystal's structure and ground state.", "r²SCAN+rVV10 puts Cu's and Ag's filled d levels too high, so such a compound's gap is typically 0.6 to 1.1 eV too narrow, and can close."], "values": {"surface_energy_J_per_m2": 0.82, "ionisation_energy_eV": 2.5, "electron_affinity_eV": 1.31, "ionisation_energy_hse06_eV": 2.91, "electron_affinity_hse06_eV": 1.14, "gap_at_face_eV": 1.03, "filled_surface_states_above_valence_top_eV": 0.16, "tensile_surface_stress_averaged_over_directions_N_per_m": -0.6, "outer_atoms_move_out_from_slab_middle_A": {"Ba": -0.56}}, "structure": {"cell": {"a": 4.147, "b": 13.908, "c": 10.593}, "sites": [["Ba", "4c", 0, 0.2538, 0.25], ["Y", "4a", 0, 0, 0], ["Cu", "4c", 0, 0.533, 0.25], ["Se", "4c", 0, 0.9321, 0.25], ["Se", "8f", 0, 0.3649, 0.5617]], "relaxed_in": "r²SCAN+rVV10", "starting_structure": "a calculated one from the Materials Project", "slab": {"atoms": 36, "thickness_A": 20.9, "surface_cell": {"a": 4.15, "b": 10.59, "gamma": 90.0}}}, "ground_state": {"method": "r²SCAN+rVV10", "program": "dft", "energy_above_hull_meV_per_atom": 0, "magnetic_order": "none"}, "notes_on_the_results": {"notes": ["Another cut of this face gives 0.74 J/m²."]}, "run_times": {"this_property": ["The learned potential PET-OMat, first guess at the structure, which DFT may not use (12 atoms): 10 s on 4 vCPUs (AMD EPYC).", "The learned potential PET-OMat, screening and relaxations of candidate slabs, 3 runs (at most 128 atoms): from 36 s (1 face) to 2.9 min (13 faces) on 16 vCPUs, summing to 4.4 min.", "r²SCAN+rVV10 relaxation in a fixed cell, 8 runs (cell with vacuum): from 95 s (24 atoms, 8 k-points, 4 steps) to 26 min (72 atoms, 4 k-points, 6 steps) on 16 vCPUs, summing to 90 min.", "r²SCAN+rVV10 single point, 12 runs: from 29 s (24 atoms, 24 k-points) to 6.3 min (60 atoms, 14 k-points, cell with vacuum) on 16 vCPUs, summing to 31 min.", "r²SCAN+rVV10 single point, 5 runs: from 24 s (12 atoms, 48 k-points) to 2.2 min (24 atoms, 8 k-points, cell with vacuum) on 4 vCPUs, summing to 5.0 min.", "r²SCAN+rVV10 single point with band energies, 4 runs (cell with vacuum): from 2.9 min (36 atoms, 21 k-points, bands at 21 k-points) to 26 min (72 atoms, 6 k-points, bands at 12 k-points) on 16 vCPUs (AMD EPYC), summing to 66 min.", "r²SCAN+rVV10 single point with band energies, 2 runs (12 atoms, bands at 1 k-point): 21 s (24 k-points) and 37 s (81 k-points) on 4 vCPUs (AMD EPYC).", "HSE06 single point with band energies (12 atoms, 81 k-points, bands at 2 k-points): 3.4 min on 16 vCPUs (AMD EPYC).", "HSE06 single point, 2 runs (48 atoms, 4 k-points, cell with vacuum): 30 min to 2.1 h each on 32 vCPUs (AMD EPYC).", "HSE06 single point, 2 runs (cell with vacuum): 14 min (24 atoms, 8 k-points) and 64 min (36 atoms, 4 k-points) on 16 vCPUs (AMD EPYC).", "Together these used 156 vCPU-hours.", "These runs were for 4 cuts of its faces together."]}}